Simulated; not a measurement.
{"formula": "CaAgPO4", "space_group": "Cmcm", "property": "dielectric response", "method": {"name": "r²SCAN perturbation theory, at 0 K", "program": "dft", "known_error": "In our tests against measurements, in r²SCAN, electronic permittivities under 5, in transition metals' compounds, were typically 10% off (4 crystals), and static ones under 20 were 4% off (85, mostly measured at room temperature)."}, "notes": ["The indices and the reflectance, at normal incidence, hold well below the gap and above the vibrations, and the polarisability is by Clausius and Mossotti's relation. A single permittivity is a mean over directions, and the single index and the reflectance follow from the mean electronic permittivity. The principal indices are listed lowest first, and the birefringence is their spread.", "Tensors have x along a and y in the plane of a and b, and a Born tensor is that of the atom at its site's listed position, with a row for each direction of the field. An element's sites are numbered in the structure's order.", "The listed frequencies are harmonic, at Γ and transverse, with each degenerate set given once. Stability away from Γ wasn't calculated.", "The remaining notes are on the crystal's structure and ground state.", "r²SCAN puts Cu's and Ag's filled d levels too high, so such a compound's gap is typically 0.8 to 1.5 eV too narrow, and can close."], "values": {"static_permittivity": 9.44, "electronic_permittivity": 3.23, "ionic_permittivity": 6.21, "refractive_index": 1.8, "principal_refractive_indices": [1.771, 1.807, 1.815], "birefringence": 0.044, "reflectance_below_the_gap": 0.081, "electronic_polarisability_Å3_per_formula_unit": 9.16, "static_permittivity_tensor": [[12.3, 0, 0], [0, 8.28, 0], [0, 0, 7.7]], "electronic_permittivity_tensor": [[3.14, 0, 0], [0, 3.29, 0], [0, 0, 3.26]], "born_charges_e": [{"site": "Ag", "mean": 1.35, "tensor": [[1.14, 0, 0], [0, 1.36, 0], [0, 0, 1.54]]}, {"site": "Ca", "mean": 2.57, "tensor": [[2.5, 0, 0], [0, 2.81, 0.22], [0, -0.08, 2.42]]}, {"site": "P", "mean": 3.56, "tensor": [[3.59, 0, 0], [0, 3.54, 0], [0, 0, 3.53]]}, {"site": "O1", "mean": -1.83, "tensor": [[-1.28, 0, 0], [0, -1.87, -0.55], [0, -0.62, -2.35]]}, {"site": "O2", "mean": -1.9, "tensor": [[-2.33, 0.4, 0], [0.47, -1.99, 0], [0, 0, -1.39]]}], "infrared_active_frequencies_cm-1": [66, 69, 130, 137, 198, 220, 236, 270, 282, 291, 449, 515, 554, 566, 920, 934, 1027, 1037], "permittivity_that_each_adds": [0.0, 1.42, 0.16, 0.24, 0.13, 0.94, 1.22, 1.12, 0.14, 0.02, 0.0, 0.07, 0.11, 0.09, 0.03, 0.2, 0.18, 0.14], "other_optical_frequencies_cm-1": [44, 56, 91, 120, 168, 188, 200, 213, 216, 221, 272, 396, 416, 428, 522, 560, 579, 928, 934, 1020, 1076], "highest_polar_longitudinal_frequency_cm-1": 1116}, "structure": {"cell": {"a": 5.625, "b": 9.147, "c": 6.992}, "sites": [["Ag", "4c", 0, 0.3144, 0.25], ["Ca", "4a", 0, 0, 0], ["P", "4c", 0, 0.6554, 0.25], ["O", "8f", 0, 0.2467, 0.5721], ["O", "8g", 0.2236, 0.5541, 0.25]], "relaxed_in": "r²SCAN", "starting_structure": "a calculated one, made by putting other elements into a structure from the Materials Project or the Crystallography Open Database and relaxing it with the learned potential PET-OMat"}, "ground_state": {"method": "r²SCAN", "program": "dft", "energy_above_hull_meV_per_atom": 21, "magnetic_order": "none"}, "notes_on_the_results": {"notes": ["Of the 6.21 that the ions add to the mean permittivity, 1.42 comes from the vibration at 69 cm⁻¹ (kinetic energy 49% Ag, 35% O and 11% P), 1.22 from that at 236 cm⁻¹ (57% Ca and 39% O) and 1.12 from that at 270 cm⁻¹ (68% Ca and 27% O). The polar vibrations' mean frequency, weighted by what each adds and taken over inverse squares, is 128 cm⁻¹.", "The lowest optical vibration's kinetic energy is 78% Ag and 16% O, and the highest one's 57% O and 43% P.", "The structure's symmetry forbids piezoelectricity."]}, "run_times": {"this_property": ["r²SCAN DFPT Γ-point phonons, permittivity and Born charges with their ground state (14 atoms, 60 k-points, further k-points of its own for the field's response): 35 s on 16 vCPUs (AMD EPYC)."]}}